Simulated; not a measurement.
{"formula": "BiI3", "space_group": "P-31m", "property": "electric field gradients and quadrupole couplings", "method": {"name": "r²SCAN+rVV10", "program": "dft", "known_error": "In our tests on 74 crystals, 83 quadrupole couplings of various elements lay typically 10% from the measured ones, and within 25% four times in five, though small ones can be far off."}, "notes": ["The gradients are for atoms at rest. Vzz is the tensor's principal value of largest size. A coupling is the size of eQVzz/h, for the isotope's tabulated quadrupole moment Q (Stone, IAEA, INDC(NDS)-0833, 2021, and for Bi arXiv:2503.19488). The gradients are calculated with harder PAW data than usual, which can change the gradients at elements other than Bi by about a tenth.", "Spin–orbit coupling is left out, which can move the gradients at and beside Bi and I. In our tests it moved some heavy elements' by next to nothing, and Bi's in Bi₂Se₃ by over half.", "The remaining notes are on the crystal's structure and ground state.", "Without spin–orbit coupling, the gap in r²SCAN+rVV10 of a compound of Pb, Bi or Po can be far wider than the real one, as it is in PbTe and Bi₂Te₃.", "With spin–orbit coupling a gap in r²SCAN+rVV10 is usually too narrow, so it needn't be nearer the real one than the gap without."], "values": {"sites": {"Bi": {"Vzz_1e21_V_per_m2": 1.16, "asymmetry": 0.0, "Vzz_axis": "along c", "isotope": "209Bi", "quadrupole_coupling_size_MHz": 11.8, "highest_NQR_line_MHz": 1.97}, "I": {"Vzz_1e21_V_per_m2": -42.7, "asymmetry": 0.07, "isotope": "127I", "quadrupole_coupling_size_MHz": 710, "highest_NQR_line_MHz": 213}}}, "structure": {"cell": {"a": 7.532, "c": 7.001}, "sites": [["Bi", "2c", "1/3", "2/3", 0], ["I", "6k", 0.3336, 0, 0.2572]], "relaxed_in": "r²SCAN+rVV10", "starting_structure": "a calculated one from the Materials Project"}, "ground_state": {"method": "r²SCAN+rVV10", "program": "dft", "energy_above_hull_meV_per_atom": 0, "magnetic_order": "none"}, "notes_on_the_results": {"notes": ["By Löwdin's projections, Bi's p orbital along the axis of Vzz holds 0.76 electrons, and the two across it 0.77 each on average. These counts move charge from anions to cations, so they compare only between sites with like neighbours, and to about 0.03 electron. In our tests an imbalance of under 0.2 electron followed the gradient poorly."]}, "run_times": {"this_property": ["r²SCAN+rVV10 single point with electric field gradients (8 atoms, 150 k-points, 800 eV cutoff): 38 s on 4 vCPUs (AMD EPYC).", "r²SCAN+rVV10 single point (8 atoms, 150 k-points): 23 s on 4 vCPUs (AMD EPYC).", "Together these used 4.1 vCPU-minutes."]}}